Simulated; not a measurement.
{"formula": "GaN", "space_group": "P6_3mc", "property": "the elastic constants, and the bulk, shear and Young's moduli, in a hybrid", "method": {"name": "small strains in a hybrid, starting from the crystal as relaxed in B3LYP", "program": "dft", "run_in": "B3LYP", "as_run": ["The DFT code strained the relaxed crystal in B3LYP. Its stresses are corrected for a coarse k-mesh by runs of r²SCAN."], "in_general": "The crystal is strained slightly along each independent direction, in the hybrid that relaxed it and its own magnetic order. Each cell's atoms are relaxed on a coarse k-mesh, and r²SCAN's change of stress on a fine one corrects for that, except in a magnetic or correlated insulator, or where a strain nearly closes r²SCAN's gap. The moduli are Hill's means at 0 K. The DFT code relaxes the crystal and each strained cell's atoms, and gives the stresses. Our own scripts combine them and fit the constants."}, "notes": ["The DFT code strained the relaxed crystal in B3LYP. Its stresses are corrected for a coarse k-mesh by runs of r²SCAN."], "values": {"bulk_modulus_in_GPa": 183, "shear_modulus_in_GPa": 117, "Young's_modulus_in_GPa": 290}, "structure": {"cell": {"a": 3.211, "c": 5.23}, "sites": [["Ga", "2b", "1/3", "2/3", 0], ["N", "2b", "1/3", "2/3", 0.377]], "relaxed_in": "B3LYP", "starting_structure": "a calculated one from the Materials Project"}, "notes_on_the_results": {"notes": ["Elastic constants in GPa (atoms relaxed under strains of about 1%, x along a and y in the plane of a and b): C₁₁ = 354, C₁₂ = 117, C₁₃ = 80.9, C₃₃ = 387, C₄₄ = 101.", "A polycrystal, by Hill's mean: bulk modulus 183 GPa, shear modulus 117 GPa, Young's modulus 290 GPa, Poisson's ratio 0.24.", "Held at the hybrid's lattice and not its own, and with its atoms relaxed, r²SCAN gives a bulk modulus of 175 GPa and a shear modulus of 113 GPa."]}, "run_times": {"this_calculation": ["r²SCAN relaxation in a fixed cell for the elastic constants, 5 runs (4 atoms, 486 k-points): from 5 s (3 steps) to 17 s (4 steps) on 4 vCPUs (AMD EPYC), summing to 51 s.", "B3LYP relaxation in a fixed cell for the elastic constants, 4 runs (4 atoms, 144 k-points, 3 steps): 18 to 51 s each on 16 vCPUs (AMD EPYC), summing to 2.0 min.", "r²SCAN single point for the elastic constants, 8 runs (4 atoms): from 1 s (144 k-points) to 4 s (486 k-points) on 4 vCPUs (AMD EPYC), summing to 18 s.", "Together these used 36 vCPU-minutes."]}}